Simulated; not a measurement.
{"formula": "Tl2CeUS4", "space_group": "P2/m", "property": "refractive index and optical absorption", "method": {"name": "r²SCAN+rVV10 by independent particles, moved to HSE06's gap, without excitons, local fields, phonons or spin–orbit coupling", "program": "dft", "known_error": "We have no test on magnets, and in our tests on 54 other crystals with direct gaps over 1.2 eV, it missed the refractive index measured below the gap by 3% on average."}, "notes": ["Spin–orbit coupling, which is left out, splits a partly filled f shell, and may change the gap and this spectrum markedly.", "The onsets share the error of HSE06's gap. We have no test on such magnets, and in our tests on four magnetic dioxides of actinides HSE06 missed the measured gap by 0.3 eV on average.", "The remaining notes are on the crystal's structure and ground state.", "r²SCAN leaves the 4f electron of trivalent Ce at the Fermi level, which can make an insulator a metal. A partly filled 4f shell has several states in r²SCAN, and a calculation can end in one that is up to 0.1 eV per atom above the lowest.", "A partly filled 5f shell has several states in r²SCAN, and a calculation can end in one that is up to 0.1 eV per atom above the lowest, with another gap and another ranking of the magnetic orders.", "The ground state's moments on uranium are the spins alone, without the orbital moments that spin–orbit coupling brings. The real moments on uranium, and their order, may be quite different, or they may vanish.", "r²SCAN puts the filled 5f levels of uranium too high and the empty ones too low, so the real gap may be much wider than r²SCAN's.", "With spin–orbit coupling a gap in r²SCAN+rVV10 is usually too narrow, so it needn't be nearer the real one than the gap without.", "r²SCAN+rVV10 can choose the wrong magnetic order, or give one to a crystal that really has none."], "structure": {"cell": {"a": 7.178, "b": 4.143, "c": 7.809, "beta": 107.77}, "sites": [["Tl", "1a", 0, 0, 0], ["Tl", "1e", 0.5, 0.5, 0], ["Ce", "1f", 0, 0.5, 0.5], ["U", "1g", 0.5, 0, 0.5], ["S", "2m", 0.2403, 0, 0.7057], ["S", "2n", 0.2703, 0.5, 0.2957]], "relaxed_in": "r²SCAN+rVV10", "starting_structure": "a calculated one from the Alexandria database"}, "values": {"refractive_index_at_long_wavelengths": 2.78, "electronic_permittivity": 7.75, "refractive_index_at_589_nm": 2.69, "refractive_index_at_589_nm_by_polarisation": {"along a": 2.36, "along b": 2.85, "perpendicular to the ab plane": 2.89}, "birefringence_at_long_wavelengths": 0.226, "birefringence_at_589_nm": 0.521, "abbe_number": null, "onset_of_direct_absorption_at_1_per_μm_eV": 1.52, "onset_above_band_gap_eV": 0.1, "onset_of_direct_absorption_at_10_per_μm_eV": 1.65, "direct_absorption_at_589_nm_per_μm": 19, "efficiency_of_an_ideal_solar_cell_0.5_μm_thick_by_direct_absorption_percent": 29.3}, "ground_state": {"method": "r²SCAN+rVV10", "program": "dft", "energy_above_hull_meV_per_atom": 57, "magnetic_order": "antiferromagnetic"}, "notes_on_the_results": {"notes": ["Every transition is moved up by 0.84 eV, which makes the least direct gap 1.48 eV, as in HSE06. The band gap in HSE06 is 1.42 eV, and without phonons nothing is absorbed between the two.", "The transition across r²SCAN+rVV10's least direct gap is weak: its Kane energy 2|p|²/m is 0.02 eV, as a mean over polarisations. The first transition at that point whose mean Kane energy is 1 eV or more lies 2.94 eV higher.", "Some polarisation reaches 1 per μm at 1.49 eV, and at 1.58 eV all of them do, a spread of 0.09 eV. The first polarisation lies along b and the last along c, 90° apart.", "Up to 8 eV, the mean ε₂, smoothed by 0.1 eV, has peaks of 6.2 at 1.8 eV and 13 at 5.4 eV.", "Light of 589 nm lies above the direct gap, so the index there is the real part of a complex one, which we haven't tested and which can change fast with the wavelength. The mean index doesn't rise from 656 nm to 486, where it is 2.81 and 2.33, so it has no Abbe number.", "Sunlight (AM1.5G) offers 32.2 mA/cm² above the band gap of 1.42 eV, of which a film 500 nm thick on a mirror, with no reflection at its front, absorbs 28.5 by direct transitions. With only the radiative loss of a perfect absorber with that gap, a film's efficiency would be 29.3%. That is as uncertain as the absorption near the edge.", "The shift exceeds the gap that it corrects, so the strength of the absorption near the edge is uncertain. Where that absorption is strong, the index is uncertain too, even at long wavelengths. In a magnet one shift for all transitions is crude, and those within an ion's own shell, which colour many such crystals, are missing. Its magnetic order, with its orbitals, has less symmetry than the given structure, and so adds to any difference between polarisations. Domains, or warmth, would average that part out. With Tl and uranium, spin–orbit coupling could lower the edge by anything from almost nothing to about 1.2 eV, and no value from this spectrum is corrected for that. If p, d or f levels of Tl and uranium form a band edge, spin–orbit coupling mixes them, which can brighten a weak or forbidden transition, though not one that parity forbids, and can shrink the spread between polarisations. r²SCAN+rVV10 misplaces the f levels of Ce and uranium, so the transitions from or to them are unreliable."]}, "run_times": {"this_property": ["HSE06 single point with band energies, with its SCF unconverged (16 atoms, 20 k-points, bands at 8 k-points, spin-polarised): 2.8 min on 16 vCPUs (Intel Xeon).", "HSE06 single point with band energies, 2 runs (16 atoms, 20 k-points, bands at 8 k-points, spin-polarised): 25 to 36 min each on 16 vCPUs (Intel Xeon).", "PBEsol+U single point, 2 runs (16 atoms, 6 k-points, spin-polarised): 26 s to 3.6 min each on 4 vCPUs (Intel Xeon).", "PBEsol+U search for the lowest filling of the orbitals (16 atoms, 6 k-points, spin-polarised, light settings): 3.0 min on 4 vCPUs (Intel Xeon).", "r²SCAN+rVV10 single point with independent-particle optics, 2 runs (16 atoms, 90 k-points, spin-polarised): 7.5 min (1 k-point for the optics, 73 empty bands) and 38 min (127 empty bands, k·p interpolation between the k-points) on 16 vCPUs (Intel Xeon).", "Together these used 30 vCPU-hours."]}}